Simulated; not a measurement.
{"formula": "MgInAlTe4", "space_group": "I-4", "property": "dielectric response", "method": {"name": "r²SCAN perturbation theory for the field, and r²SCAN+rVV10 finite displacements for the vibrations, at 0 K", "program": "dft", "known_error": "In our tests against measurements, in r²SCAN, electronic permittivities of main-group and closed-shell compounds were typically 4% too high (65 crystals), and static ones under 20 were 4% off (85, mostly measured at room temperature)."}, "notes": ["The indices and the reflectance, at normal incidence, hold well below the gap and above the vibrations, and the polarisability is by Clausius and Mossotti's relation. A single permittivity is a mean over directions, and the single index and the reflectance follow from the mean electronic permittivity. The principal indices are listed lowest first, and the birefringence is their spread.", "Tensors have x along a and y in the plane of a and b, and a Born tensor is that of the atom at its site's listed position, with a row for each direction of the field.", "The listed frequencies are harmonic, at Γ and transverse, with each degenerate set given once. Stability away from Γ wasn't calculated.", "The static permittivity is for a cell that keeps its shape, so it leaves out any part from a piezoelectric strain.", "The values leave out spin–orbit coupling.", "The remaining notes are on the crystal's structure and ground state.", "The gap in r²SCAN+rVV10 is typically 20 to 30% too narrow, by our tests.", "With spin–orbit coupling a gap in r²SCAN+rVV10 is usually too narrow, so it needn't be nearer the real one than the gap without."], "structure": {"cell": {"a": 6.198, "c": 12.212}, "sites": [["Mg", "2a", 0, 0, 0], ["In", "2c", 0, 0.5, 0.25], ["Al", "2b", 0, 0, 0.5], ["Te", "8g", 0.2144, 0.2608, 0.6303]], "relaxed_in": "r²SCAN+rVV10", "starting_structure": "a calculated one, made by putting other elements into a structure from the Materials Project or the Crystallography Open Database and relaxing it with the learned potential PET-OMat"}, "values": {"static_permittivity": 9.54, "electronic_permittivity": 7.07, "ionic_permittivity": 2.47, "refractive_index": 2.66, "principal_refractive_indices": [2.653, 2.653, 2.672], "birefringence": 0.019, "reflectance_below_the_gap": 0.206, "electronic_polarisability_Å3_per_formula_unit": 37.5, "static_permittivity_tensor": [[9.23, 0, 0], [0, 9.23, 0], [0, 0, 10.2]], "electronic_permittivity_tensor": [[7.04, 0, 0], [0, 7.04, 0], [0, 0, 7.14]], "born_charges_e": [{"site": "Mg", "mean": 1.98, "tensor": [[2.09, -0.46, 0], [0.46, 2.09, 0], [0, 0, 1.76]]}, {"site": "In", "mean": 2.68, "tensor": [[2.56, -0.26, 0], [0.26, 2.56, 0], [0, 0, 2.91]]}, {"site": "Al", "mean": 2.37, "tensor": [[2.26, 0.77, 0], [-0.77, 2.26, 0], [0, 0, 2.61]]}, {"site": "Te", "mean": -1.76, "tensor": [[-1.88, -0.37, -0.54], [-0.34, -1.57, 0.36], [-0.36, 0.19, -1.82]]}], "infrared_active_frequencies_cm-1": [56, 76, 76, 85, 156, 169, 239, 244, 298, 323], "permittivity_that_each_adds": [0.01, 0.04, 0.32, 0.06, 0.32, 0.44, 0.65, 0.06, 0.32, 0.25], "other_optical_frequencies_cm-1": [96, 125, 140], "highest_polar_longitudinal_frequency_cm-1": 341}, "ground_state": {"method": "r²SCAN+rVV10", "program": "dft", "energy_above_hull_meV_per_atom": 0, "magnetic_order": "none"}, "notes_on_the_results": {"notes": ["Of the 2.47 that the ions add to the mean permittivity, 0.65 comes from the vibration at 239 cm⁻¹ (kinetic energy 86% Mg and 13% Te), 0.44 from that at 169 cm⁻¹ (56% In and 44% Te) and 0.32 from that at 298 cm⁻¹ (87% Al and 11% Te). The lowest vibration that adds 0.1 or more is at 76 cm⁻¹ (66% Te and 31% In), and adds 0.32. The polar vibrations' mean frequency, weighted by what each adds and taken over inverse squares, is 148 cm⁻¹. That leaves out those under 76 cm⁻¹, which together add only 0.05.", "The lowest optical vibration's kinetic energy is 77% Te and 14% In, and the highest one's 84% Al."]}, "run_times": {"this_property": ["r²SCAN+rVV10 finite-difference Γ-point phonons with their ground state (7 atoms, 75 k-points): 65 s on 16 vCPUs (Intel Xeon).", "r²SCAN DFPT permittivity and Born charges with their ground state (7 atoms, 75 k-points, 7×7×7 k-mesh for the density and further k-points of its own for the field's response): 62 s on 16 vCPUs (AMD EPYC).", "Together these used 34 vCPU-minutes."]}}